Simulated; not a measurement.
{"formula": "CsCmTe2", "space_group": "R-3m", "property": "refractive index and optical absorption", "method": {"name": "r²SCAN+rVV10 by independent particles, moved to HSE06's gap, without excitons, local fields, phonons or spin–orbit coupling", "program": "dft", "known_error": "We have no test on magnets, and in our tests on 54 other crystals with direct gaps over 1.2 eV, it missed the refractive index measured below the gap by 3% on average."}, "notes": ["In a magnet one shift for all transitions is crude, and those within an ion's own shell, which colour many such crystals, are missing. If p, d or f levels of Cm and Te form a band edge, spin–orbit coupling mixes them, which can brighten a weak or forbidden transition, though not one that parity forbids, and can shrink the spread between polarisations. r²SCAN+rVV10 misplaces the f levels of Cm, so the transitions from or to them are unreliable.", "The onsets share the error of HSE06's gap. We have no test on such magnets, and in our tests on four magnetic dioxides of actinides HSE06 missed the measured gap by 0.3 eV on average.", "The remaining notes are on the crystal's structure and ground state.", "Nearly all the compounds of Cm from which the hull is built are copies of like elements' compounds, so a missing competing phase is likelier than usual.", "The gap in r²SCAN+rVV10 is typically 20 to 30% too narrow, by our tests.", "With spin–orbit coupling a gap in r²SCAN+rVV10 is usually too narrow, so it needn't be nearer the real one than the gap without.", "r²SCAN+rVV10 can choose the wrong magnetic order, or give one to a crystal that really has none."], "caution": "Some of these results are doubtful; see the notes after them.", "values": {"refractive_index_at_long_wavelengths": 2.52, "electronic_permittivity": 6.35, "refractive_index_at_589_nm": 2.92, "refractive_index_at_589_nm_by_polarisation": {"across c": 3.05, "along c": 2.66}, "birefringence_at_long_wavelengths": 0.159, "birefringence_at_589_nm": 0.488, "abbe_number": null, "onset_of_direct_absorption_at_1_per_μm_eV": 2.16, "onset_above_band_gap_eV": 0.18, "onset_of_direct_absorption_at_10_per_μm_eV": 2.75, "direct_absorption_at_589_nm_per_μm": 0.52, "efficiency_of_an_ideal_solar_cell_0.5_μm_thick_by_direct_absorption_percent": 17.5}, "structure": {"cell": {"a": 4.579, "c": 26.592}, "sites": [["Cs", "3a", 0, 0, 0], ["Cm", "3b", 0, 0, 0.5], ["Te", "6c", 0, 0, 0.2314]], "relaxed_in": "r²SCAN+rVV10", "starting_structure": "a guess, made by putting other elements into another crystal's structure, with its cell estimated from like compounds, by learned potentials and a fit to DFT's volumes"}, "ground_state": {"method": "r²SCAN+rVV10", "program": "dft", "energy_above_hull_meV_per_atom": 0, "magnetic_order": "antiferromagnetic"}, "notes_on_the_results": {"notes": ["Every transition is moved up by 0.35 eV, which makes the least direct gap 2.08 eV, as in HSE06. The band gap in HSE06 is 1.97 eV, and without phonons nothing is absorbed between the two.", "The transition across r²SCAN+rVV10's least direct gap is weak: its Kane energy 2|p|²/m is 0.67 eV, as a mean over polarisations (1.0 across c and 0.00 along c). The first transition at that point whose mean Kane energy is 1 eV or more lies 0.62 eV higher.", "Some polarisation reaches 1 per μm at 2.09 eV, and at 2.67 eV all of them do, a spread of 0.57 eV. By axis, it is first reached at 2.12 eV across c and 2.60 eV along c.", "Up to 9 eV, the mean ε₂, smoothed by 0.1 eV, has peaks of 7.8 at 3.4 eV and 8.5 at 5.4 eV.", "Light of 589 nm lies above the direct gap, so the index there is the real part of a complex one, which we haven't tested and which can change fast with the wavelength. The mean index rises by 0.3142 from 656 to 486 nm, for an Abbe number of 6.1, which doesn't count, since the crystal absorbs at or near those wavelengths.", "Sunlight (AM1.5G) offers 15.2 mA/cm² above the band gap of 1.97 eV, of which a film 500 nm thick on a mirror, with no reflection at its front, absorbs 11.4 by direct transitions. With only the radiative loss of a perfect absorber with that gap, a film's efficiency would be 17.5%.", "The order of its spins splits polarisations that the given structure makes alike, so the spread of the onsets is unsure, and the birefringence may owe something to that order.", "Spin–orbit coupling, which is left out, narrows the band gap by an estimated 0.26 eV, and may move the onsets by as much. The absorption at 589 nm could then be much stronger."]}, "run_times": {"this_property": ["HSE06 single point with band energies (8 atoms, 25 k-points, bands at 6 k-points, spin-polarised): 3.8 min on 16 vCPUs (AMD EPYC).", "PBEsol+U single point (8 atoms, 10 k-points, spin-polarised): 8 s on 4 vCPUs (Intel Xeon).", "HSE06 single point (8 atoms, 25 k-points, spin-polarised): 63 s on 16 vCPUs (AMD EPYC).", "r²SCAN+rVV10 single point with independent-particle optics, 2 runs (8 atoms, 128 k-points, spin-polarised): 29 s (1 k-point for the optics, 42 empty bands) and 18 min (78 empty bands, k·p interpolation between the k-points) on 16 vCPUs (AMD EPYC).", "Together these used 6.1 vCPU-hours."]}}